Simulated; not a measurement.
{"formula": "TlBr2", "space_group": "I4_1/a", "property": "orbital make-up of the electronic states", "method": {"name": "r²SCAN+rVV10, with Löwdin's projections of the states", "program": "our DFT code", "known_error": "In our tests on 61 crystals, our DFT code and VASP agreed within 0.05 eV on a centre and 1 point on a share nine times in ten, but another choice of orbitals often changes a share by 10 to 60% of itself, and typically moves a centre by 0.1 eV, or by 0.3 for an early metal's d and 0.7 for a metal's p."}, "notes": ["Our DFT code projects the states on free atoms' orbitals, made orthogonal by Löwdin's method, and our own script averages over energy, so counts and shares are approximate.", "A shell's centre is the mean energy of the middle 80% of its filled states, over all its element's atoms, and its marks are the means around their 10% and 90% points. Its count includes its share of the bonds, so a formally empty shell has one too.", "Energies are from the valence-band top, and states are counted down to −17 eV. A shell may have gaps between its marks, so its centre is a mean and needn't be a level. Weight in a distant band can pull a mark far out, and the centre too.", "The shares of the highest filled and the lowest empty state are means over any states that are degenerate with them. Those within 0.3 eV can differ, since a flatter band nearby can outweigh that state.", "The rest of the states lies in shells that aren't named, such as most elements' outer s, or in no orbital, as between the atoms.", "These states are calculated without spin–orbit coupling, which would split Br 4p and Tl 6p.", "The remaining notes are on the crystal's structure and ground state.", "The gap of a halide in r²SCAN+rVV10 is typically 25 to 35% too narrow, by our tests."], "values": {"filled_shells": {"Tl 6s": {"electrons_per_atom": 1.6, "centre_eV": -4.09, "lower_mark_eV": -7.3, "upper_mark_eV": -0.3}, "Tl 6p": {"electrons_per_atom": 1.1, "centre_eV": null, "lower_mark_eV": null, "upper_mark_eV": -1.4}, "Br 4p": {"electrons_per_atom": 5.3, "centre_eV": -1.4, "lower_mark_eV": -3.5, "upper_mark_eV": -0.4}}, "shares_within_0.3_eV_of_the_valence_band_top_percent": {"Br 4p": 74, "Tl 6s": 24, "Tl 6p": 1, "the rest": 1}, "shares_within_0.3_eV_of_the_conduction_band_bottom_percent": {"Br 4p": 49, "Tl 6s": 39, "Tl 6p": 7, "the rest": 5}, "shares_of_the_highest_filled_state_percent": {"Br 4p": 72, "Tl 6s": 27, "Tl 6p": 1, "the rest": 1}, "shares_of_the_lowest_empty_state_percent": {"Br 4p": 47, "Tl 6s": 39, "Tl 6p": 9, "the rest": 6}}, "structure": {"origin_choice": 2, "cell": {"a": 7.253, "c": 16.054}, "sites": [["Tl", "4a", 0, 0.25, 0.125], ["Tl", "4b", 0, 0.25, 0.625], ["Br", "16f", 0.1685, 0.0004, 0.2869]], "relaxed_in": "r²SCAN+rVV10", "starting_structure": "a calculated one from the Alexandria database"}, "ground_state": {"method": "r²SCAN+rVV10", "program": "our DFT code", "energy_above_hull_meV_per_atom": 5, "magnetic_order": "none"}, "notes_on_the_results": {"notes": ["Part of Tl 6p lies far down, among the s bands, which pull its lower mark down to −14.1 eV, and can pull its centre too, which comes out at −4.93 eV, so neither is given as a value."]}, "run_times": {"this_property": ["Our DFT code, r²SCAN+rVV10 single point with density of states (12 atoms, 4×4×4 k-mesh, 9×9×9 k-mesh for the density of states): 32 s on 16 vCPUs (Intel Xeon)."]}}